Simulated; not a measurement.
{"defect": "a dangling bond on C, backed by three Si", "passivant": "P in place of the C", "place": "1.0 Å into the 4H-SiC from interface 2, the C face, (000-1), of 4H-SiC under SiO₂", "stack": "SiO₂ on the polar faces of 4H-SiC", "series": ["one dangling bond's passivants (at H185, a dangling bond on C, backed by three Si) in a stack of SiO₂ on the polar faces of 4H-SiC, by the passivant", "P in place of the C on the dangling bonds in a stack of SiO₂ on the polar faces of 4H-SiC"], "model": "The clean cell has 282 atoms and is 11.1 × 11.1 Å in the plane. It repeats 15 Å of 4H-SiC and 11 Å of amorphous SiO₂, with no vacuum. In the plane the 4H-SiC has r²SCAN's lattice constant (a = 3.078 Å). The film is one small, fully bonded network of about 2.2 g/cm³, which stands in for the glass. Interface 1 has 11 Si–O bonds to the film, with one C adatom on three Si. Interface 2 has eight C–Si and three C–O bonds to the film. The cell is one of 48 networks that were annealed by switching bonds under a model of springs, with eight H atoms on chosen sorts of site. The learned potential PET-MAD relaxed the lowest, and r²SCAN chose among eight for a low energy, a clean gap, a small field in the channel and a usual density. The cell was aged until 47 anneals and pushes with PET-MAD proposed nothing that r²SCAN put 0.01 eV lower. r²SCAN then relaxed its atoms and its period. A real interface has many local structures, and this is only one.", "method": "Plane-wave PAW DFT in our DFT code, with waves that fade out about a cutoff of 510 eV and end at 561, the one k-point (¼, ¼, ¼) and 0.01 eV of Gaussian smearing. The meta-GGA r²SCAN and the screened hybrid HSE06 each relaxed all the atoms, at a fixed lattice. The learned potential PET-MAD, which knows no charge, relaxed 12 starts of the bare defect and 17 with the passivant, and proposed their forms. Rough neutral single points, and then the relaxed states' orbitals, suggested which charges could be stable with the Fermi level between about -1.6 and 4.7 eV on HSE06's scale below. No charge past ±4 was tried, nor past ±2 in a cell that differs from the clean one only by an O atom or an added H. r²SCAN relaxed the likeliest forms, and any that were built by rule, with the charge +1, 0 or −1 when bare and +4, +3, +1, 0 or −2 with the passivant. HSE06 relaxed the lowest of them, and further starts. Each charge's lowest state was then solved again with a free spin and a search for lower electronic states. A charge counts only if it stays at the defect, and its periodic images are removed by this study's own solution of Komsa and Pasquarello's model for layered dielectrics. The single points are only of the charges that HSE06 holds. So small a cell can't show a shallow level. A layer's band edges are calculated apart, in the same functional on a k-mesh, and lined up by the potential at its inner atoms. They are the bulk material's, and lack a thin layer's confinement, though a monolayer's are those of the lone sheet. A crystal's have r²SCAN's shift from spin–orbit coupling, which nothing else has, and a glass's lie in the tails of its bands. No energy has vibrations or temperature.", "known_errors": "Against 10 measured activation energies of H₂'s reaction with dangling bonds and of the H's loss, with zero-point terms, HSE06 was 0.35 eV off on average (16% of their size). That missed our marks, but beat predicting no change between like cases. The others' mean misses were: HISS 0.36 eV (17%), r²SCAN 0.39 eV (18%). At the Si and Ge of a channel, its barriers counted from H₂ in the gas were on average 0.33 eV too low (21%), and its energies to free an H atom 0.48 eV too high (18%). Some of the measured barriers count from H₂ dissolved in the oxide, which could move that first error by 0.1 eV (6%) either way. Those are all in Si, SiGe, SiC or SiO₂, and no other material's, passivant's or step's energy was checked. r²SCAN's anharmonic X–H stretches were on average 2.6% from 12 measured ones, some of them on free surfaces. That failed our check, as it did no better between like cases than predicting no change. Against 10 measured levels of dangling bonds at Si and SiC under SiO₂, HSE06 was 0.58 eV off on average (28% of the gap). That failed our check, as it did no better between like cases than predicting no change. On Si its +1/0 levels were on average 0.31 eV too low (28%), and its 0/−1 levels 0.13 eV too high (12%). On SiC those of a C adatom over a second-layer C, which may not be the measured centre, were 2.01 eV too high (62%). On the hollow site, which was tried afterwards, its +1/0 level was 0.43 eV too low (13%), and its 0/−1 level 0.92 eV too high (28%). Against 46 measured levels of main-group defects in bulk crystals, placed in the middle of such stacks' channels, HSE06 gave a value for 43, and was 0.13 eV off on average (7% of the gap). That missed our marks, but beat predicting no change between like cases. Against 24 measured levels of transition metals placed likewise, HSE06 was 0.18 eV off on average (13% of the gap). That passed our check. Against 9 measured levels in insulators, which are less surely assigned, HSE06 gave a value for 7, and was 0.54 eV off on average (8% of the insulator's calculated gap), mostly too low. That missed our marks, but beat predicting no change between like cases. Against 36 measured valence offsets at insulators, HSE06 was 0.73 eV off on average (36% of their size), mostly too low. That missed our marks, but beat predicting no change between like cases. HSE06's isotropic hyperfine couplings were a median of 22% from 9 measured ones. That missed our marks, but beat predicting no change between like cases. This stack's HSE06 barrier for holes from 4H-SiC into amorphous SiO₂, at its (0001) face, is 0.64 eV (23%) under the median of 4 laboratories' measurements, which span 1.1 eV. This stack's HSE06 barrier for electrons from the valence edge of 4H-SiC into amorphous SiO₂, at its (0001) face, is 0.72 eV (12%) under one laboratory's measurement. A 4×4 k-mesh moved r²SCAN's formation energies of seven defects by up to 0.03 eV (about 1%) in a stack on Si that is 12 Å wide, and a Si vacancy's by 0.18 eV (about 5%) in one of 11 Å. The search for forms had one round unless the method says two, and it can miss a lower one, above all in a glass. After one round, a harder search put some charge over 0.1 eV lower in r²SCAN in 18 of 70 random defects, by 0.55 eV on average (19% of those formation energies) and up to 1.3. After two, a third round did so in 8 of 50 others, by 0.47 eV on average (23% of those formation energies) and up to 1.0. A state with fewer than two unpaired electrons had our DFT code's light search for lower electronic states, and its standard one lowered none of 180 such states. In 139 defects, VASP's r²SCAN levels on the same structures differed by 0.02 eV on average (0.8% of the first layer's HSE06 gap). In 73 cases drawn at random, a wider search from another seed found a passivated form over 0.1 eV lower in r²SCAN for 21, by up to 3.44 eV (74% of its binding energy). In 69 cases, VASP's r²SCAN binding energy on the same structures differed by 0.03 eV on average (0.5%).", "notes": ["Bare: At a level outside the gap of 4H-SiC, one of the two charges would in time give its carrier to those bands. It stays at the defect here, since this thin cell's gap is wider or its own atoms hold it.", "With the passivant: Other charges were tried only in r²SCAN, which gave none that HSE06 took up. This cell can't show a shallow level."], "conventions": "Edges, levels and orbitals count from each functional's own valence edge of 4H-SiC, where that layer comes nearest to the bare defect. A built-in field makes that edge vary with depth, which moves any energy that changes the charge. A binding energy is what it takes to remove the passivant, and a reaction energy is negative where passivation gives energy off. A solid element has its r²SCAN structure, a dense k-mesh, and no spin unless it's Cr, Mn, Fe, Co or Ni. An energy at an edge or at mid-gap has the Fermi level there in 4H-SiC, and each defect in its lowest held charge. Atoms keep their numbers in the clean stack, added ones follow those, and z runs across the layers. Each near atom is at its periodic image nearest the defect, so a bond may cross the cell's edge. An IAO charge is an atom's charge in our DFT code's intrinsic atomic orbitals.", "band_edges_eV": {"HSE06": {"4H-SiC": {"valence": 0.0, "conduction": 3.13}, "amorphous SiO₂": {"valence": -2.36, "conduction": 5.11}}, "HISS": {"4H-SiC": {"valence": 0.0, "conduction": 3.67}, "amorphous SiO₂": {"valence": -2.67, "conduction": 5.87}}, "TASK": {"4H-SiC": {"valence": 0.0, "conduction": 2.96}, "amorphous SiO₂": {"valence": -2.12, "conduction": 6.38}}, "r²SCAN": {"4H-SiC": {"valence": 0.0, "conduction": 2.6}, "amorphous SiO₂": {"valence": -1.92, "conduction": 4.44}}, "G₀W₀ from HSE06, in the bulk crystal, on HSE06's scale, with no like correction to the defect's levels": {"known_error": "G₀W₀'s edges aren't shown to be better than the hybrids'. It has no vertex terms or vibrations, its gap of Si is 1.41 eV, or 26% over the 1.12 measured at room temperature, and a start from r²SCAN made seven crystals' gaps 6 to 15% narrower.", "4H-SiC": {"valence": -0.68, "conduction": 3.01}}}, "reaction_energy_at_mid-gap_eV": {"exchanging atoms with black P and graphite": {"HSE06": -1.07, "HISS": -1.05, "r²SCAN": -0.91}}, "effect on the gap of 4H-SiC": {"bare, it has a deep level in the gap; with the passivant, it is neutral across the gap": ["HSE06", "HISS", "r²SCAN"]}, "lowest_held_charges_as_the_Fermi_level_rises_through_that_gap": {"bare": {"HSE06": ["0", "−1"], "HISS": ["0", "−1"], "TASK": ["0", "−1"], "r²SCAN": ["0", "−1"]}, "passivated": {"HSE06": ["0"], "HISS": ["0"], "r²SCAN": ["0"]}}, "charge_transition_levels_eV": {"bare": {"+1/0": {"HSE06": -0.19, "HISS": -0.16, "TASK": -0.34}, "0/−1": {"HSE06": 1.77, "HISS": 2.2, "TASK": 1.34, "r²SCAN": 1.37}}, "passivated": "No deep level was found."}, "agreement_of_the_functionals": {"all_give_the_reaction_with_the_elements_one_sign": true, "all_give_one_effect_on_the_gap": true}, "bare_at_mid-gap_in_HSE06": [{"charge": "0", "net_spin_moment_mu_B": 1, "atoms": [{"atom": "C4", "bonds_angstrom": {"Si30": 1.839, "Si18": 1.84, "Si21": 1.845}, "bond_angles_degrees": [113.6, 115.2, 115.6], "iao_charge": -0.83, "iao_charge_in_the_clean_stack": -0.99}], "largest_move_of_a_host_atom_angstrom": {"within 5 Å": 0.15, "beyond": 0.01}, "hirshfeld_spins": {"C4": 0.6}, "hyperfine_couplings_MHz": [{"atom": "C4", "isotope": "C-13", "isotropic": 101.3, "principal_values": [36.4, 36.4, 231.0]}, {"atom": "Si21", "isotope": "Si-29", "isotropic": 32.5, "principal_values": [31.5, 31.8, 34.3]}, {"atom": "Si18", "isotope": "Si-29", "isotropic": 31.4, "principal_values": [30.0, 30.7, 33.3]}, {"atom": "Si30", "isotope": "Si-29", "isotropic": 31.4, "principal_values": [29.9, 30.9, 33.2]}], "localised_orbitals": [{"eV": 2.23, "spin": "down", "filling": 0.0, "share_on_the_near_atoms": 0.86, "largest_shares": {"C4": 0.56}}], "included_correction_for_periodic_images_eV": 0.0}], "passivated_in_HSE06": [{"charge": "0", "net_spin_moment_mu_B": 0, "atoms": [{"atom": "P283", "bonds_angstrom": {"Si18": 2.174, "Si30": 2.184, "Si21": 2.185}, "bond_angles_degrees": [95.2, 96.4, 96.5], "iao_charge": -0.31}], "new_bonds_angstrom": {"Si18–P283": 2.17, "Si21–P283": 2.19, "Si30–P283": 2.18}, "largest_move_of_a_host_atom_angstrom": {"within 5 Å": 0.12, "beyond": 0.07}, "included_correction_for_periodic_images_eV": 0.0, "near_atoms_angstrom": {"P283": [0.0, 0.0, 0.0], "Si18": [-0.42, -1.78, 1.18], "Si30": [-1.36, 1.3, 1.11], "Si21": [1.82, 0.58, 1.07], "O282": [-1.81, 1.58, -1.93], "O271": [-1.99, -2.21, -0.88], "O273": [1.87, -1.02, -2.27], "C14": [-2.12, -2.22, 0.55], "C8": [3.04, -0.65, 0.36], "C1": [-0.86, 2.98, 0.51], "C3": [0.81, -3.01, 0.47], "O251": [0.63, 2.43, -1.92], "C15": [-3.04, 0.79, 0.44], "Si198": [-0.84, 2.78, -1.36], "C11": [2.16, 2.33, 0.5], "O256": [0.52, -3.21, -0.94], "Si209": [3.1, -0.32, -1.5]}}], "charges_tried_and_not_held_with_the_passivant": {"r²SCAN": {"+4": "a hole lay in the stack's own filled states, wholly or in part", "+3": "a hole lay in the stack's own filled states, wholly or in part", "+1": "a hole lay in the stack's own filled states, wholly or in part", "−2": "an electron lay in the stack's own empty states, wholly or in part"}}, "run_times": ["r²SCAN relaxation in our DFT code, 13 runs (281 to 282 atoms): 48 to 601 s each on 16 vCPUs (AMD EPYC, Intel Xeon, Intel Xeon 6975P-C).", "search of the defect's forms with the learned potential PET-MAD, 2 runs (281 atoms): 245 to 262 s each on 16 vCPUs (AMD EPYC, Intel Xeon).", "r²SCAN single point with a search for lower states in our DFT code, 5 runs (281 to 282 atoms): 83 to 288 s each on 16 vCPUs (AMD EPYC, Intel Xeon 6975P-C).", "r²SCAN rough single points on the proposed forms in our DFT code, 3 runs (281 atoms): 38 to 223 s each on 16 vCPUs (AMD EPYC, Intel Xeon, Intel Xeon 6975P-C).", "HSE06 relaxation in our DFT code (282 atoms): 221 s on 16 vCPUs (AMD EPYC).", "HSE06 single point with a search for lower states in our DFT code, 4 runs (281 to 282 atoms): 29 to 37 s each on one H200.", "HSE06 relaxation in our DFT code, 3 runs (281 atoms): 14 to 25 s each on one H200.", "HISS single point with a search for lower states in our DFT code, 4 runs (281 to 282 atoms): 48 to 66 s each on one H200.", "TASK single point with a search for lower states in our DFT code, 4 runs (281 to 282 atoms): 84 to 507 s each on 16 vCPUs (AMD EPYC).", "HSE06 relaxation in our DFT code (281 atoms): 15 s on one H100.", "HSE06 single point with a search for lower states in our DFT code (281 atoms): 32 s on one H100.", "HISS single point with a search for lower states in our DFT code (281 atoms): 48 s on one H100."]}